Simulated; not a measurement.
{"formula": "BiMgTeO6", "space_group": "P-31c", "property": "plasma frequency and Fermi velocity", "method": {"name": "r²SCAN", "program": "The DFT code and BoltzTraP2 26.3.1", "known_error": "In our tests on 28 metals, its plasma frequencies missed the measured ones by 13% in the median and were mostly too high, most of all in the magnets Fe and FeSn, at 1.7 and 2.6 times the measured."}, "notes": ["The sums over the Fermi surface are at 300 K, without spin–orbit coupling. The plasma frequency is Drude's, unscreened. All electrons are taken to have one mean free path λ, which isn't calculated. Correlations that make electrons heavier are left out.", "The remaining notes are on the crystal's structure and ground state.", "By the formula's charges, its Bi or Te has a partly filled s shell, so in the real crystal those ions may split into two valences and open a gap. In our tests BaBiO₃, SrBiO₃ and BiO₂ were metals with one Bi site, but had gaps in lower forms with two."], "caution": "Some of these results are doubtful; see the notes after them.", "values": {"plasma_frequency_eV": 2.49, "rms_fermi_velocity_1e5_m_per_s": 3.41, "resistivity_times_mean_free_path_1e-16_ohm_m2": 28.8, "lowest_plasma_frequency_eV": 2.28, "highest_plasma_frequency_eV": 2.86, "resistivity_times_mean_free_path_along_best_axis_1e-16_ohm_m2": 23.1, "resistivity_times_mean_free_path_along_worst_axis_1e-16_ohm_m2": 32.8}, "structure": {"cell": {"a": 5.231, "c": 9.376}, "sites": [["Bi", "2b", 0, 0, 0], ["Mg", "2c", "1/3", "2/3", 0.25], ["Te", "2d", "2/3", "1/3", 0.25], ["O", "12i", 0.0186, 0.3667, 0.6368]], "relaxed_in": "r²SCAN", "starting_structure": "a calculated one from the Alexandria database"}, "ground_state": {"method": "r²SCAN", "program": "dft", "energy_above_hull_meV_per_atom": 57, "magnetic_order": "none"}, "notes_on_the_results": {"notes": ["The plasma frequency is 2.28 eV in the ab plane and 2.86 along c, with a root mean square of 2.49. On their own k-mesh, these sums have 0.25 states per eV and atom at the Fermi level.", "The resistivity times λ is 32.8 × 10⁻¹⁶ Ω m² in the ab plane and 23.1 along c, with a harmonic mean of 28.8.", "A check of the slopes at some points suggests that the interpolation makes the plasma frequency about 3% too low."]}, "run_times": {"this_property": ["r²SCAN single point with band energies, 27 runs (18 atoms, 320 k-points): from 11 s (bands at 50 k-points) to 64 s (bands at 1,330 k-points) on 16 vCPUs (AMD EPYC), summing to 17 min.", "BoltzTraP2, band interpolation and Boltzmann transport, 5 runs (18 atoms, 2 bands): from 2 s (50 irreducible k-points) to 27 s (2,238 irreducible k-points) on 4 vCPUs (AMD EPYC), summing to 37 s.", "BoltzTraP2, band interpolation and Boltzmann transport, 2 runs (18 atoms, 2 bands): 3.3 min (6,214 irreducible k-points) and 11 min (13,299 irreducible k-points) on 32 vCPUs (AMD EPYC).", "Together these used 12 vCPU-hours."]}}